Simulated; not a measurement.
{"material": "amorphous Zr₆₁Si₃₉ oxide", "nominal_atomic_percent": {"O": 66.67, "Si": 13.0, "Zr": 20.33}, "how_its_cells_were_made": "The learned potential PET-MAD-S 1.6 cooled 6 melts of about 100 atoms (starting temperature 4000 K) at 87 to 89 K/ps, with its pressure corrected to DFT's, to 45% of their starting temperature, and then to 300 K in a few ps. VASP, in r²SCAN+rVV10 without spin, then relaxed each glass's atoms and volume at 0 K. Springs kept the hot anions from pairing. So fast a quench leaves more disorder than a real glass has, and the composition may really crystallise or unmix.", "cell": "Number 3 of 6. One cell's values scatter about the glass's.", "atoms_in_the_cell": {"O": 68, "Si": 13, "Zr": 21}, "structure": {"method": "A learned potential's quench, last relaxed in r²SCAN+rVV10 by our DFT code.", "cubic_cell_side_angstrom": 10.896, "positions_angstrom": {"O": [[3.63, 10.16, 4.99], [6.14, 1.33, 4.14], [7.1, 6.68, 2.53], [10.39, 3.72, 7.86], [6.64, 9.96, 5.64], [3.89, 2.24, 5.13], [1.31, 7.94, 9.24], [3.4, 9.46, 9.3], [7.4, 1.64, 9.77], [10.12, 6.29, 9.9], [8.38, 4.17, 9.53], [10.08, 8.37, 7.44], [8.71, 10.03, 8.82], [5.09, 8.23, 3.66], [8.77, 1.68, 1.36], [5.23, 10.68, 2.07], [9.24, 7.95, 1.01], [2.93, 7.77, 0.37], [9.85, 7.17, 3.48], [3.84, 2.04, 2.12], [2.89, 7.62, 2.86], [6.85, 4.19, 2.25], [6.26, 1.62, 6.94], [7.72, 10.13, 0.65], [8.72, 3.37, 4.14], [4.65, 0.98, 10.49], [10.68, 9.97, 10.67], [6.14, 5.94, 0.34], [7.89, 9.03, 3.03], [7.61, 7.97, 6.79], [8.57, 0.88, 3.83], [2.9, 7.75, 5.86], [0.51, 6.24, 1.25], [2.1, 4.01, 1.97], [5.56, 6.53, 5.51], [2.02, 5.68, 3.81], [5.41, 8.49, 0.69], [0.6, 1.87, 1.53], [6.23, 1.9, 1.56], [1.78, 0.61, 8.98], [10.49, 1.57, 9.81], [2.15, 2.41, 10.55], [3.84, 6.89, 8.9], [6.22, 3.76, 4.88], [4.19, 0.51, 7.71], [8.91, 5.97, 7.6], [8.12, 6.28, 4.94], [7.81, 3.78, 6.94], [9.61, 9.36, 5.16], [0.01, 5.6, 5.46], [6.34, 5.98, 8.14], [7.85, 7.67, 9.48], [8.92, 0.97, 6.55], [2.67, 10.49, 1.2], [4.85, 3.8, 8.12], [2.04, 9.95, 7.03], [10.68, 4.25, 3.21], [2.32, 2.88, 7.35], [5.77, 3.49, 10.4], [0.19, 0.79, 4.25], [1.49, 3.39, 4.98], [1.16, 9.22, 4.67], [3.32, 5.12, 10.88], [3.7, 4.71, 5.76], [9.07, 4.87, 1.14], [10.4, 9.69, 2.69], [4.63, 5.33, 2.69], [0.35, 4.04, 10.76]], "Si": [[2.88, 7.94, 9.64], [10.4, 5.42, 0.31], [7.62, 6.93, 8.06], [1.4, 3.17, 0.87], [4.77, 1.11, 1.18], [2.45, 9.27, 5.63], [6.05, 5.59, 1.93], [8.91, 4.33, 8.02], [9.39, 8.42, 2.54], [0.85, 4.74, 4.35], [2.89, 10.58, 8.25], [2.85, 3.28, 5.87], [10.78, 10.1, 4.24]], "Zr": [[3.74, 6.64, 4.5], [1.3, 0.37, 0.09], [5.02, 0.48, 5.72], [5.54, 1.97, 8.93], [7.23, 7.99, 0.51], [9.78, 7.15, 5.79], [7.73, 2.17, 5.5], [4.78, 5.27, 9.69], [0.93, 2.7, 8.82], [2.42, 6.01, 1.61], [10.3, 8.24, 9.49], [3.91, 9.01, 1.85], [8.94, 0.39, 10.31], [5.18, 2.98, 3.3], [8.74, 5.22, 3.28], [10.06, 2.08, 3.09], [5.74, 4.75, 6.51], [6.72, 8.03, 4.66], [8.53, 9.99, 6.84], [7.32, 0.24, 2.4], [7.6, 3.3, 0.27]]}}, "density": {"method": "The volume that VASP's r²SCAN+rVV10 gave after the learned potential's quench.", "known_error": "It was 4% from the measured density (root mean square) in 45 oxide glasses and dense films.", "g_per_cm3": 4.32}, "thermal_conductivity": {"method": "Calculated by the harmonic theory of Allen and Feldman, in r²SCAN+rVV10 without spin, by our plane-wave PAW DFT code. That relaxed the cell's atoms again at its volume, to 0.003 eV/Å, and found its force constants by perturbation theory, at 500 eV and Γ. They were interpolated to 4×4×4 wavevectors, with the long-ranged forces of the Born charges. A mode's diffusivity sums its couplings to the others by the heat flux, and we gave that sum's delta function a Gaussian's standard deviation of 1.2 meV, which is four spacings of the lower half of the modes. The modes have Bose–Einstein statistics, and the structure is frozen at every temperature. Anharmonicity, the long free paths of sound waves, any electrons' heat and a film's interfaces are left out.", "known_error": "It usually reads low, and it failed its check on films. For about 55 bulk oxide glasses at room temperature, it gave a median 0.8 of the measured value, and 0.65 to 1.1 for eight in ten. About a quarter of those were measured as diffusivities, which we multiplied by our own heat capacities. For 19 oxide and nitride films the median was 0.8 too, but that range was 0.5 to 1.6, and it predicted the changes between one laboratory's films no better than assuming none. In–Zn and In–Ga–Zn oxides read 0.45 to 0.75, and no oxide of Hf or Zr could be checked. Other temperatures are nearly unchecked, and the cold values can be much lower still, as Si₃N₄'s was at 100 K.", "at_300_k_w_per_m_k": 0.882, "along_x_y_and_z_at_300_k_w_per_m_k": [0.85, 0.949, 0.847], "by_temperature_w_per_m_k": {"100 K": 0.436, "150 K": 0.61, "200 K": 0.733, "250 K": 0.819, "300 K": 0.882, "400 K": 0.963, "500 K": 1.01, "600 K": 1.04}}, "dielectric_response": {"method": "Perturbation theory in r²SCAN+rVV10 by our DFT code, on a shifted 2×2×2 mesh, with the ions' part from the harmonic modes at Γ. One soft mode can dominate that part in a cell.", "known_error": "These weren't themselves checked against measurements. In 356 oxide cells both constants were a median 2% above those of a method in VASP, whose static constant erred by about 25% against measured oxides. That one was 1.6 to 1.8 times too high for five of nine films with much La or Zr, and only 0.4 to 0.6 of the four highest measured constants, those of Nb₂O₅, SrTa₂O₆, LaLuO₃ and a bismuth borate.", "electronic_dielectric_constant": 3.72, "static_dielectric_constant": 13.7, "mean_born_charges_e": {"O": -2.21, "Si": 3.58, "Zr": 4.94}}, "run_times": ["r²SCAN+rVV10 relaxation, perturbation theory with a field and Allen–Feldman sums in our DFT code (102 atoms): 547 s on 16 vCPUs (AMD EPYC)."]}